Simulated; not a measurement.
{"formula": "Ba2MoO3F4", "space_group": "Cc", "property": "relaxed structure and formation energy", "method": {"name": "r²SCAN", "program": "dft", "known_error": "On oxides and halides in our tests, it missed measured formation enthalpies by 0.07 eV per atom and volumes by 1% on average. Its competing phases and elements may have used any of our builds. Put on one zero, their energies agreed within 0.13 meV per atom in nine of ten, but about one magnetic run in fifty ended in another state."}, "notes": ["A learned potential took the relaxation's first steps, and DFT finished it. No distortion of lower symmetry was looked for, except any that an order of spins or orbitals brings, so the crystal may be unstable against one.", "The hull is built from a list of measured and predicted phases of these elements, in the same method. Most of those were relaxed by a learned potential and then loosely by DFT, which in a few left the potential's cell as it was.", "In our tests the cohesive energies of 22 transition metals missed by 0.4 eV per atom on average, and a compound carries its elements' errors in proportion.", "A label such as Ba1 counts that element's sites, in the structure's order.", "The formation energy is relative to bcc Ba, bcc Mo, O₂ molecules and F₂ molecules.", "Our list of phases has no other structure of this formula, so none was compared.", "The relaxed crystal is itself among the listed phases, one from the Materials Project.", "In a wide-gap oxide of Ti, V, Nb, Ta, Mo or W, the gap in r²SCAN is typically 0 to 15% below the measured edge of absorption, by our tests."], "values": {"formation_energy_eV_per_atom": -3.365, "energy_above_hull_meV_per_atom": 0, "cohesive_energy_eV_per_atom": 5.54, "band_gap_eV": 3.64, "gap_is_direct": true, "least_direct_gap_eV": 3.64, "density_g_per_cm3": 5.25, "volume_Å3_per_atom": 15.65, "magnetic_order": "none", "dimensions_of_bonding": 3, "is_polar": true, "nearest_neighbours_Å": {"Mo–O": 1.73, "Mo–F": 2.08, "Ba–F": 2.6}, "neighbours": {"Ba1": "7 F at 2.68 to 2.97 Å and 3 O (2 at 2.84 and 1 at 2.95 Å)", "Ba2": "6 F at 2.60 to 2.85 Å and 4 O (1 at 2.88, 1 at 2.97 and 2 at 3.06 Å) [1 more O at 3.35 Å]", "Mo": "4 O at 1.73 to 2.01 Å and 2 F at 2.08 and 2.13 Å [MoO₄F₂ octahedron, uneven bonds, angles 76 to 102°]", "O1 and O2": "1 Mo at 1.73 to 1.75 Å and 3 Ba at 2.84 to 3.06 Å", "O3": "2 Mo at 1.83 and 2.01 Å (145° apart) and 1 Ba at 2.88 Å", "F1 and F3": "4 Ba at 2.60 to 2.78 Å", "F2": "1 Mo at 2.13 Å and 3 Ba (1 at 2.69, 1 at 2.81 and 1 at 2.97 Å)", "F4": "1 Mo at 2.08 Å and 2 Ba at 2.85 and 2.86 Å"}, "shortest_distances_of_other_pairs_Å": {"Mo–Mo": 3.66, "Ba–Mo": 3.67, "Ba–Ba": 3.89}, "lowest_mixture_of_other_formulas": [{"formula": "BaF2", "space_group": "Fm-3m", "share_of_atoms": 0.6, "formation_energy_eV_per_atom": -4.183, "structure_is_from": "the Materials Project"}, {"formula": "MoO3", "space_group": "P2_1/c", "share_of_atoms": 0.4, "formation_energy_eV_per_atom": -2.069, "structure_is_from": "the Materials Project"}], "energy_above_that_mixture_meV_per_atom": -28}, "structure": {"cell": {"a": 11.421, "b": 9.428, "c": 7.198, "beta": 126.12}, "sites": [["Ba", "4a", 0, 0.1163, 0], ["Ba", "4a", 0.2072, 0.3214, 0.6803], ["Mo", "4a", 0.3839, 0.0343, 0.5581], ["O", "4a", 0.0587, 0.4085, 0.1787], ["O", "4a", 0.2834, 0.1823, 0.394], ["O", "4a", 0.3688, 0.061, 0.795], ["F", "4a", 0.0011, 0.1519, 0.3771], ["F", "4a", 0.1858, 0.0817, 0.8896], ["F", "4a", 0.3176, 0.464, 0.059], ["F", "4a", 0.4613, 0.1675, 0.1899]], "relaxed_in": "r²SCAN", "before_relaxation": {"source": "a calculated one from the Materials Project", "space_group": "Cc", "cell": {"a": 11.642, "b": 9.578, "c": 7.31, "beta": 125.91}, "sites": [["Ba", "4a", 0, 0.1177, 0], ["Ba", "4a", 0.2065, 0.3244, 0.6725], ["Mo", "4a", 0.3834, 0.0299, 0.5571], ["O", "4a", 0.0577, 0.4096, 0.1792], ["O", "4a", 0.2829, 0.1796, 0.3971], ["O", "4a", 0.3698, 0.0625, 0.7978], ["F", "4a", 0.0024, 0.1491, 0.3779], ["F", "4a", 0.1902, 0.0888, 0.8973], ["F", "4a", 0.3187, 0.4619, 0.0557], ["F", "4a", 0.4673, 0.1674, 0.2007]]}}, "notes_on_the_results": {"notes": ["Through its 3 O and 7 F, Ba1 shares faces with 5 Ba, edges with 2 Ba and 2 Mo, and corners with 4 Ba and 2 Mo. Through its 4 O and 6 F, Ba2 shares faces with 3 Ba, edges with 4 Ba and 3 Mo, and corners with 4 Ba and 1 Mo. Through its 4 O and 2 F, Mo shares edges with 5 Ba, and corners with 3 Ba and 2 Mo (Mo–O–Mo 145°).", "The MoO₃ in the mixture lies 28 meV per atom below a measured form, which is in space group Pnma (COD 9014987).", "No moments survive from a start with parallel spins.", "The band gap is direct, at the zone-boundary point k = (0, 1, 0). Here k is in the reciprocal axes of the conventional cell."]}, "run_times": {"relaxation_and_ground_state": ["The learned potential PET-MAD, first guess at the structure, which DFT may not use (20 atoms): 16 s on 4 vCPUs (AMD EPYC).", "r²SCAN single point (20 atoms, 32 k-points, spin-polarised): 32 s on 4 vCPUs (AMD EPYC).", "r²SCAN single point (20 atoms, 140 k-points): 15 s on 16 vCPUs (AMD EPYC).", "r²SCAN relaxation (20 atoms, 32 k-points, 6 steps): 10 s on 16 vCPUs (AMD EPYC).", "r²SCAN single point with band energies (20 atoms, 32 k-points, bands at 76 k-points): 18 s on 16 vCPUs (AMD EPYC).", "r²SCAN single point with band energies (20 atoms, 32 k-points, bands at 5 k-points): 17 s on 4 vCPUs (AMD EPYC).", "Together these used 16 vCPU-minutes."]}}